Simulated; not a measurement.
{"formula": "La4Cu2In5", "space_group": "P2/m", "property": "electric field gradients and quadrupole couplings", "method": {"name": "r²SCAN", "program": "dft", "known_error": "In our tests on 74 crystals, 83 quadrupole couplings of various elements lay typically 10% from the measured ones, and within 25% four times in five, though small ones can be far off."}, "notes": ["The gradients are for atoms at rest. Vzz is the tensor's principal value of largest size. A coupling is the size of eQVzz/h, for the isotope's tabulated quadrupole moment Q (Stone, IAEA, INDC(NDS)-0833, 2021). A site's number counts its element's sites in the structure's order.", "Spin–orbit coupling is left out, which can move the gradients at and beside In. In our tests it moved some heavy elements' by next to nothing, and Bi's in Bi₂Se₃ by over half."], "caution": "Some of these results are doubtful; see the notes after them.", "structure": {"cell": {"a": 7.845, "b": 3.815, "c": 10.02, "beta": 94.28}, "sites": [["La", "2m", 0.2573, 0, 0.5553], ["La", "2m", 0.3308, 0, 0.133], ["Cu", "2n", 0.441, 0.5, 0.3734], ["In", "1b", 0, 0.5, 0], ["In", "2n", 0.0557, 0.5, 0.3062], ["In", "2n", 0.3109, 0.5, 0.838]], "relaxed_in": "r²SCAN", "starting_structure": "a calculated one from the Alexandria database"}, "values": {"sites": {"La1": {"Vzz_1e21_V_per_m2": 3.6, "asymmetry": 0.37, "isotope": "139La", "quadrupole_coupling_size_MHz": 18.0, "highest_NQR_line_MHz": 3.79}, "La2": {"Vzz_1e21_V_per_m2": -3.8, "asymmetry": 0.85, "isotope": "139La", "quadrupole_coupling_size_MHz": 18.9, "highest_NQR_line_MHz": 3.74}, "Cu": {"Vzz_1e21_V_per_m2": 4.48, "asymmetry": 0.79, "Vzz_axis": "along b", "isotope": "63Cu", "quadrupole_coupling_size_MHz": 23.8, "highest_NQR_line_MHz": 13.1}, "In1": {"Vzz_1e21_V_per_m2": -15.3, "asymmetry": 0.37, "isotope": "115In", "quadrupole_coupling_size_MHz": 285, "highest_NQR_line_MHz": 47.0}, "In2": {"Vzz_1e21_V_per_m2": -10.0, "asymmetry": 0.37, "isotope": "115In", "quadrupole_coupling_size_MHz": 187, "highest_NQR_line_MHz": 30.9}, "In3": {"Vzz_1e21_V_per_m2": -9.71, "asymmetry": 0.39, "isotope": "115In", "quadrupole_coupling_size_MHz": 181, "highest_NQR_line_MHz": 29.8}}}, "ground_state": {"method": "r²SCAN", "program": "dft", "energy_above_hull_meV_per_atom": 108, "magnetic_order": "none"}, "notes_on_the_results": {"notes": ["By Löwdin's projections, Cu's d orbitals hold 9.69 electrons, and dxy + dx²−y² − (dxz + dyz)/2 − dz² is 0.00, with z along the axis of Vzz. These counts move charge from anions to cations, so they compare only between sites with like neighbours, and to about 0.03 electron. A positive imbalance makes Vzz more positive, but uneven p orbitals, which aren't counted, often outweigh it.", "At La1, La2, In1, In2 and In3, a coarser mesh of k-points may change the gradient by up to a quarter, or by 0.04 × 10²¹ V/m² where it is small.", "Where the asymmetry is near 1, Vzz's sign and axis say little."]}, "run_times": {"this_property": ["r²SCAN single point with electric field gradients, 2 runs (11 atoms): 22 s (300 k-points) and 29 s (660 k-points) on 16 vCPUs.", "r²SCAN single point (11 atoms, 300 k-points): 39 s on 16 vCPUs (Intel Xeon).", "Together these used 24 vCPU-minutes."]}}